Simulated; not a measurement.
{"formula": "MoSeS", "space_group": "P-3m1", "property": "band gap", "method": {"name": "HSE06, without phonons or spin–orbit coupling, but for the values that name the coupling", "program": "dft", "known_error": "In our tests on 150 semiconductors to which it gave 1 to 4 eV, HSE06 missed the measured gap by 0.3 eV on average, and was up to about 1 eV too narrow in ionic ones."}, "notes": ["HSE06's band edges were sought on its k-mesh, at points where the ground state's bands lie at or near their edges, and where its own levels pointed to a narrower gap. So a place that symmetry doesn't fix is usually taken from those bands, and is only rough.", "Coordinates of k are in the reciprocal axes of the conventional cell."], "structure": {"cell": {"a": 3.238, "c": 12.775}, "sites": [["Mo", "2d", "1/3", "2/3", 0.2401], ["Se", "2d", "1/3", "2/3", 0.6276], ["S", "2d", "1/3", "2/3", 0.8791]], "relaxed_in": "r²SCAN+rVV10", "starting_structure": "a calculated one from the Open Quantum Materials Database"}, "values": {"band_gap_eV": 1.26, "gap_type": "indirect", "valence_top_at": "Γ", "conduction_bottom_at": "near k = (0.18, 0.18, 0)", "least_direct_gap_eV": 1.96, "least_direct_gap_at": "K", "band_gap_with_spin_orbit_eV": 1.25}, "measured": ["Measured on MoSSe (P3m1): band gap 1.96 eV (film, 1 layer, 13 K, scanning tunnelling spectroscopy).", "Measured on MoSSe (P3m1): optical gap 1.68 eV (film, 1 layer, photoluminescence).", "Measured on MoSSe (Janus 1H monolayer, P3m1): optical gap 1.75 eV (monolayer, 77 K, photoluminescence)."], "ground_state": {"method": "r²SCAN+rVV10", "program": "dft", "energy_above_hull_meV_per_atom": 10, "band_gap_eV": 0.83, "magnetic_order": "none"}, "notes_on_the_results": {"notes": ["The gap with spin–orbit coupling is HSE06's, less the 0.01 eV that the coupling takes from the gap in r²SCAN on this structure."]}, "run_times": {"this_property": ["HSE06 single point with band energies (6 atoms, 225 k-points, bands at 3 k-points): 24 s on 16 vCPUs (AMD EPYC).", "HSE06 single point (6 atoms, 225 k-points): 28 s on 16 vCPUs (AMD EPYC).", "r²SCAN single point, 2 runs (6 atoms): 5 s (98 k-points) and 9 s (432 k-points) on 4 vCPUs.", "r²SCAN single point with band energies, 3 runs (6 atoms, 225 k-points): from 5 s (bands at 21 k-points) to 13 s (bands at 179 k-points) on 4 vCPUs (AMD EPYC), summing to 26 s.", "r²SCAN+SOC single point with band energies (6 atoms, 225 k-points, with a search for the band edges over many further k-points): 9 s on 16 vCPUs (AMD EPYC).", "Together these used 19 vCPU-minutes.", "Of these, the runs added for a study of the band edges with spin–orbit coupling (methods run: r²SCAN, r²SCAN+SOC) used 5.1 vCPU-minutes.", "A calculation may also rest on runs that weren't added for it."]}}